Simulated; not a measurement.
{"formula": "Ti4Cu2O", "space_group": "Fd-3m", "property": "surface energy and work function", "of": {"face": "(1 0 0)", "terminations": ["Ti2O2, with 2 Cu at 0.47 Å beneath it as cut", "2 Cu, with Ti at 0.20 Å beneath it as cut"]}, "method": {"name": "r²SCAN on a slab", "program": "dft"}, "notes": ["Those differ slightly, which adds to the error of any difference between the runs, and can by itself fail a check.", "The cut breaks 27.7 Ti–Cu (2.47 to 2.98 Å), 27.7 Ti–Ti (2.95 to 3.04 Å) and 9.2 Ti–O (2.12 Å) bonds per nm², for the two new faces together.", "The slab's two sides differ, so its energy and stress are their means, and any pair of numbers is in the order of the terminations.", "The slab is bare and stoichiometric. A learned potential (PET-OMat) chose its cut and starting positions, from which r²SCAN relaxed it, with its middle held.", "The remaining notes are on the crystal's structure and ground state.", "r²SCAN can give a metal moments that are too large, or that the real one lacks, and can choose the wrong order."], "caution": "Some of these results are doubtful; see the notes after them.", "values": {"mean_surface_energy_J_per_m2": null, "work_function_eV": null}, "structure": {"origin_choice": 2, "cell": {"a": 11.39}, "sites": [["Ti", "16c", 0, 0, 0], ["Ti", "48f", 0.4417, 0.125, 0.125], ["Cu", "32e", 0.2089, 0.2089, 0.2089], ["O", "16d", 0.5, 0.5, 0.5]], "relaxed_in": "r²SCAN", "starting_structure": "a measured one from the Crystallography Open Database", "slab": {"atoms": 56, "thickness_A": 11.4, "surface_cell": {"a": 8.05, "b": 8.05, "gamma": 90.0}}}, "ground_state": {"method": "r²SCAN", "program": "dft", "energy_above_hull_meV_per_atom": 0, "magnetic_order": "ferromagnetic", "kind_of_order_is_decided_in_this_method": false}, "notes_on_the_results": {"notes": ["The slab, or the cell that it's set against, may not have kept the crystal's state of spins and orbitals. So its figures are unreliable, and none is given as a value.", "The remaining notes are on the crystal's structure and ground state.", "The magnetic order is undecided, since the lowest states are too close to rank with confidence."], "on_the_method": {"known_error": "None applies, since it gives no value."}}, "run_times": {"this_property": ["The learned potential PET-OMat, first guess at the structure, which DFT may not use (28 atoms): 8 s on 4 vCPUs (Intel Xeon).", "The learned potential PET-OMat, screening and relaxations of candidate slabs, 3 runs (at most 96 atoms): from 51 s (1 face) to 1.9 min (4 faces) on 16 vCPUs (AMD EPYC), summing to 3.7 min.", "r²SCAN relaxation in a fixed cell, 2 runs (56 atoms, 25 k-points, spin-polarised, cell with vacuum): 2.7 min (5 steps) and 6.1 min (6 steps) on 16 vCPUs (AMD EPYC).", "r²SCAN single point (56 atoms, 49 k-points, spin-polarised, cell with vacuum): 10 min on 16 vCPUs (AMD EPYC).", "r²SCAN single point (28 atoms, 490 k-points, spin-polarised): 6 s on one H100 GPU.", "r²SCAN single point, 5 runs (spin-polarised): from 3.0 min (28 atoms, 588 k-points) to 7.7 min (56 atoms, 49 k-points, cell with vacuum) on 16 vCPUs (AMD EPYC), summing to 22 min.", "r²SCAN single point (84 atoms, 35 k-points, spin-polarised, cell with vacuum): 11 min on 32 vCPUs (AMD EPYC).", "r²SCAN relaxation in a fixed cell, with its SCF unconverged, 2 runs (spin-polarised, cell with vacuum): 38 min (56 atoms, 25 k-points) and 2.8 h (84 atoms, 20 k-points, 3 steps) on 16 vCPUs (AMD EPYC).", "r²SCAN relaxation in a fixed cell (56 atoms, 25 k-points, spin-polarised, cell with vacuum, 7 steps): 2.9 h on 32 vCPUs (AMD EPYC).", "r²SCAN relaxation in a fixed cell (84 atoms, 20 k-points, spin-polarised, cell with vacuum, 6 steps): 34 min on one H100 GPU.", "r²SCAN relaxation in a fixed cell (84 atoms, 20 k-points, spin-polarised, cell with vacuum, 8 steps): 4.1 h on 16 vCPUs (AMD EPYC).", "Together these used 232 vCPU-hours and 34 min of an H100.", "These runs were for 5 cuts of its faces together."]}}